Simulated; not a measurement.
{"formula": "MgZnSe2", "space_group": "P-4m2", "property": "a dopant's or impurity's charge states, levels and formation energy", "of": {"defect": "W on Mg's site"}, "series": ["Guests on Mg's site in MgZnSe2 (P-4m2)", "W on Mg's site in different crystals"], "results": {"r²SCAN+rVV10": {"method": {"name": "r²SCAN+rVV10 supercell at one k-point, searched from several starting structures in PBEsol, corrected for its size, and set against HSE06's band edges, with the energies of the states that are stable or nearly so from a larger supercell of 96 atoms", "program": "VASP 6.6.1 for the supercells and the alignment of the band edges, and our DFT code for the host's permittivities, gap in HSE06 and competing phases, with our own scripts for the search, the relaxations and the size correction", "known_error": "As it's run here, against 33 measured levels of 4d and 5d metals on a site (21 in Si or Ge), this method was 0.18 eV off on average, or 14% of the gap (35% at worst), and mostly too high, where guessing mid-gap is 26% off. Any that it didn't find in the gap (5) count as at its edge. That passed our mark. The tests of the method as it's run here weren't blind: the calculation, and our rules for which values count, were refined after results on those cases had been seen, though nothing was fitted to them. Formation energies were checked only for 8 interstitial 3d metals in Si, and were 0.43 eV (16%) from measured ones on average, and mostly too low.", "formation_energies": "They are VASP's, all lowered by 0.08 eV, which is our DFT code's difference from it on single points at a charge of +2, each with its own elements. That is because VASP's PAW files here are lighter."}, "values": {"host_band_gap_in_HSE06_eV": 2.94, "stable_charges": [3, 2, 1, 0, -1], "transition_levels": [{"charges": "+3/+2", "above_valence_band_eV": 0.03, "below_conduction_band_eV": 2.92}, {"charges": "+2/+1", "above_valence_band_eV": 1.55, "below_conduction_band_eV": 1.39}, {"charges": "+1/0", "above_valence_band_eV": 2.19, "below_conduction_band_eV": 0.75}, {"charges": "0/-1", "above_valence_band_eV": 2.89, "below_conduction_band_eV": 0.06}], "formation_energy_with_fermi_level_at_valence_band_top_eV": {"+4": 0.51, "+3": 0.29, "+2": 0.32, "+1": 1.86, "0": 4.05, "-1": 6.94, "-2": 10.17, "-3": 13.52}, "formation_energy_with_fermi_level_in_mid_gap_eV": 3.26, "growth_for_these_energies": {"favours_the_defect": "most", "chemical_potentials_from_elements_at_0_K_eV": {"W": 0.0, "Mg": -2.03}, "in_equilibrium_with": ["the phases into which the crystal would decompose, in its place", "elemental W", "solid WSe₂ from the Materials Project", "solid MgSe from the Materials Project"]}, "unpaired_electrons": {"+3": 1, "+2": 2, "+1": null, "0": 4, "-1": null}, "capture_of_a_carrier": {"charge_before": 1, "captures": "hole", "zero_phonon_line_eV": 1.55, "relaxation_energy_eV": 0.46, "mean_phonon_energy_meV": 23, "huang_rhys_factor": 19.7, "classical_barrier_to_nonradiative_capture_eV": 0.65, "emission_peak_if_radiative_eV": 1.09, "emission_width_at_300_K_eV": 0.37}}, "bader_charges": {"method": "Bader's partition of r²SCAN+rVV10's density in our DFT code, on VASP's structures and spins, in units of e. They are usually much smaller than formal charges.", "by_the_cell's_charge": {"+3": {"guest": 1.49, "atom_that_it_replaces": 1.65, "nearest_neighbours": [{"element": "Se", "count": 4, "mean_charge": -0.83, "in_the_perfect_crystal": -1.25}]}, "+2": {"guest": 1.37, "atom_that_it_replaces": 1.65, "nearest_neighbours": [{"element": "Se", "count": 4, "mean_charge": -0.92, "in_the_perfect_crystal": -1.25}]}, "+1": {"guest": 1.19, "atom_that_it_replaces": 1.65, "nearest_neighbours": [{"element": "Se", "count": 4, "mean_charge": -1.0, "in_the_perfect_crystal": -1.25}]}, "0": {"guest": 0.92, "atom_that_it_replaces": 1.65, "nearest_neighbours": [{"element": "Se", "count": 4, "mean_charge": -1.06, "in_the_perfect_crystal": -1.25}]}, "−1": {"guest": 0.9, "atom_that_it_replaces": 1.65, "nearest_neighbours": [{"element": "Zn", "count": 1, "mean_charge": 0.34, "in_the_perfect_crystal": 0.85}, {"element": "Se", "count": 4, "mean_charge": -1.06, "in_the_perfect_crystal": -1.25}]}}}, "second_code": {"method": "Our DFT code repeated the stable states in r²SCAN+rVV10 as single points on VASP's structures and spins, with its own PAW files and its own energies of the elements. It then searched each for a lower electronic state, with the spin free and the atoms held. The structures, the band edges, any change in a larger supercell and any hydrogen-like estimate are taken from the first calculation, so those aren't checked.", "levels_above_valence_band": {"(+3/+2)": {"VASP_eV": 0.03, "dft_eV": 0.03, "difference_as_percent_of_the_gap": 0.1}, "(+2/+1)": {"VASP_eV": 1.55, "dft_eV": 1.56, "difference_as_percent_of_the_gap": 0.2}, "(+1/0)": {"VASP_eV": 2.19, "dft_eV": 2.2, "difference_as_percent_of_the_gap": 0.2}, "(0/−1)": {"VASP_eV": 2.89, "dft_eV": 2.89, "difference_as_percent_of_the_gap": 0.2}}, "formation_energy_from_the_elements_in_mid_gap": {"VASP_eV": 5.37, "dft_eV": 5.28, "difference_as_percent": -1.5}, "search_by_charge": {"+3": "It found no state more than 0.05 eV lower.", "+2": "It found no state more than 0.05 eV lower.", "+1": "It found no state more than 0.05 eV lower.", "0": "It found no state more than 0.05 eV lower.", "−1": "It found no state more than 0.05 eV lower."}}}, "HSE06": {"method": {"name": "HSE06 supercell at one k-point, with the atoms relaxed from where r²SCAN+rVV10 left them after a search in PBEsol, and corrected for its size, with r²SCAN+rVV10's changes of energy in a larger supercell of 96 atoms", "program": "Our DFT code, after the semilocal runs in VASP 6.6.1, with our own scripts for the search, the relaxations and the size correction", "known_error": "As it's run here, against 33 measured levels of 4d and 5d metals on a site (21 in Si or Ge), this method was 0.12 eV off on average, or 10% of the gap (32% at worst), and mostly too high, where guessing mid-gap is 26% off. Any that it didn't find in the gap (6) count as at its edge. That passed our mark. The tests of the method as it's run here weren't blind: the calculation, and our rules for which values count, were refined after results on those cases had been seen, though nothing was fitted to them."}, "values": {"host_band_gap_eV": 2.94, "stable_charges": [2, 1, 0], "transition_levels": [{"charges": "+2/+1", "above_valence_band_eV": 1.44, "below_conduction_band_eV": 1.5}, {"charges": "+1/0", "above_valence_band_eV": 2.16, "below_conduction_band_eV": 0.78}], "capture_of_a_carrier": {"charge_before": 2, "captures": "electron", "zero_phonon_line_eV": 1.5, "relaxation_energy_eV": 0.42, "mean_phonon_energy_meV": 23, "huang_rhys_factor": 18.1, "classical_barrier_to_nonradiative_capture_eV": 0.68, "emission_peak_if_radiative_eV": 1.08, "emission_width_at_300_K_eV": 0.36}}}, "DD-RSH-CAM": {"method": {"name": "DD-RSH-CAM supercell at one k-point, with the atoms relaxed from where r²SCAN+rVV10 left them after a search in PBEsol, and corrected for its size, with r²SCAN+rVV10's changes of energy in a larger supercell of 96 atoms", "program": "Our DFT code, after the semilocal runs in VASP 6.6.1, with our own scripts for the search, the relaxations and the size correction", "known_error": "As it's run here, against 31 measured levels of 4d and 5d metals on a site (21 in Si or Ge), this method was 0.17 eV off on average, or 13% of the gap (32% at worst), and mostly too high, where guessing mid-gap is 25% off. Any that it didn't find in the gap (6) count as at its edge. That passed our mark. It gave no value for 2 more. The tests of the method as it's run here weren't blind: the calculation, and our rules for which values count, were refined after results on those cases had been seen, though nothing was fitted to them."}, "values": {"host_band_gap_eV": 3.75, "stable_charges": [3, 2, 1, 0, -1], "transition_levels": [{"charges": "+3/+2", "above_valence_band_eV": 0.03, "below_conduction_band_eV": 3.72}, {"charges": "+2/+1", "above_valence_band_eV": 1.73, "below_conduction_band_eV": 2.02}, {"charges": "+1/0", "above_valence_band_eV": 2.51, "below_conduction_band_eV": 1.24}, {"charges": "0/-1", "above_valence_band_eV": 3.46, "below_conduction_band_eV": 0.29}], "capture_of_a_carrier": {"charge_before": 2, "captures": "electron", "zero_phonon_line_eV": 2.02, "relaxation_energy_eV": 0.47, "mean_phonon_energy_meV": 24, "huang_rhys_factor": 19.6, "classical_barrier_to_nonradiative_capture_eV": 1.3, "emission_peak_if_radiative_eV": 1.56, "emission_width_at_300_K_eV": 0.38}}}}, "agreement": "The functionals r²SCAN+rVV10, HSE06 and DD-RSH-CAM agree that this defect can turn positive (a donor level), but not on whether it can also turn negative (an acceptor level): in r²SCAN+rVV10 and DD-RSH-CAM it is stable at a charge of +3, +2, +1, 0 and −1; in HSE06 at +2, +1 and 0. A level counts here however deep it is, and needn't dope the crystal. Of the levels that can be compared, (+2/+1) differs most: r²SCAN+rVV10, HSE06 and DD-RSH-CAM put it 53%, 49% and 46% of the way up their gaps, and differ by 7% of the gap. These results aren't independent: the hybrids start from r²SCAN+rVV10's structures and spins, or from each other's, and try no other charge, and r²SCAN+rVV10 takes HSE06's band edges. At a charge of −1 their spins differ, with a net moment of 3 μB in r²SCAN+rVV10, 5 μB in HSE06 and 5 μB in DD-RSH-CAM.", "formation_energy_from_the_elements_in_mid_gap": {"about": "The guest comes from its element at 0 K, and any atom that it replaces returns to its own, so no compound limits their chemical potentials. The Fermi level is in the middle of HSE06's gap, and each method has its own lowest charge there. The elements have r²SCAN's structures and magnetic orders in each method, but for weak moments and moves worth under 0.05 eV, and any change that r²SCAN found in a larger supercell is added in each. Unless it's noted otherwise, the r²SCAN and rev-vdW-DF2 values are VASP's, shifted by our DFT code's difference from it on single points in r²SCAN. The HSE06 value comes from the same code and supercells as its levels, with no dispersion forces. The rev-vdW-DF2 value comes from single points in VASP on r²SCAN's structures and spins, at each charge within 0.5 eV of the lowest in r²SCAN. HSE06's and rev-vdW-DF2's formation energies haven't been checked against measurements. The charge in mid-gap is +2 in r²SCAN+rVV10, +1 in HSE06, +2 in rev-vdW-DF2. HSE06's value rests on elemental W, and a hybrid is poorly suited to a metal with partly filled d bands.", "r²SCAN+rVV10": {"program": "VASP, shifted towards our DFT code", "charge": 2, "energy_eV": 5.28}, "HSE06": {"program": "our DFT code", "charge": 1, "energy_eV": 5.12, "by_charge_with_fermi_level_at_valence_band_top_eV": {"+2": 2.2, "+1": 3.64, "0": 5.81}}, "rev-vdW-DF2": {"program": "VASP, shifted towards our DFT code", "charge": 2, "energy_eV": 5.25}, "agreement": {"on_the_sign": "they agree", "spread_eV": 0.16, "spread_as_percent_of_the_mean_size": 3}}, "explaining_quantities": {"about": "These are for the first supercell, and the charges that came out stable, except those whose energy is only an estimate. Each functional relaxes from the last one's structure, and stops once it's predicted to gain under 8 meV more (16 in r²SCAN, after its first step), so distances may be a few hundredths of an Å off its own minimum, or still the last one's. One k-point can split bonds that should be equal, by as much as 6% for a soft centre in a narrow gap, and so a splitting of that size doesn't show a real distortion. A guest's move off its site may be false too. Orbitals are Kohn–Sham ones at the supercell's one k-point, which misses the band edges, and count from that functional's own valence-band top with no correction for the cell's charge, so they aren't transition levels. The nearest atoms needn't all be bonded.", "host_band_edges_on_r²SCAN+rVV10's_structure_with_the_mean_potentials_aligned": {"r²SCAN+rVV10": {"valence_band_top_eV": 0.0, "conduction_band_bottom_eV": 2.42}, "HSE06": {"valence_band_top_eV": -0.35, "conduction_band_bottom_eV": 2.6}}, "host_static_permittivity_in_r²SCAN_principal_values": [7.8, 8.1, 8.1], "r²SCAN+rVV10": {"moments_and_shares": "within VASP's atomic spheres", "nearest_atoms_of_the_replaced_atom_Å": {"Se": [2.55, 2.55, 2.55, 2.55]}, "by_charge": {"+3": {"nearest_atoms_Å": {"Se": [2.4, 2.4, 2.4, 2.41]}, "guest_off_its_site_Å": 0.01, "largest_move_of_a_host_atom_Å": 0.23, "the_cell's_moment_μB": 1, "moment_on_the_guest_μB": 0.84, "highest_filled_orbital": {"eV": 0.27, "percent_on_the_guest": 57}, "lowest_empty_orbital": {"eV": 0.67, "percent_on_the_guest": 67}}, "+2": {"nearest_atoms_Å": {"Se": [2.43, 2.44, 2.44, 2.44]}, "guest_off_its_site_Å": 0.01, "largest_move_of_a_host_atom_Å": 0.13, "the_cell's_moment_μB": 2, "moment_on_the_guest_μB": 1.6, "highest_filled_orbital": {"eV": 0.44, "percent_on_the_guest": 64}, "lowest_empty_orbital": {"eV": 1.86, "percent_on_the_guest": 67}}, "+1": {"is_settled": false, "nearest_atoms_Å": {"Se": [2.5, 2.5, 2.5, 2.5]}, "guest_off_its_site_Å": 0.04, "largest_move_of_a_host_atom_Å": 0.14, "the_cell's_moment_μB": 3, "moment_on_the_guest_μB": 2.32, "highest_filled_orbital": {"eV": 1.52, "percent_on_the_guest": 68}, "lowest_empty_orbital": {"eV": 2.14, "percent_on_the_guest": 67}}, "0": {"nearest_atoms_Å": {"Se": [2.52, 2.52, 2.53, 2.67]}, "guest_off_its_site_Å": 0.27, "largest_move_of_a_host_atom_Å": 0.21, "the_cell's_moment_μB": 4, "moment_on_the_guest_μB": 2.91, "highest_filled_orbital": {"eV": 1.91, "percent_on_the_guest": 68}, "lowest_empty_orbital": {"eV": 2.46, "percent_on_the_guest": 71}}, "-1": {"is_settled": false, "nearest_atoms_Å": {"Se": [2.51, 2.54, 2.55, 2.75], "Zn": [2.59]}, "guest_off_its_site_Å": 0.54, "largest_move_of_a_host_atom_Å": 1.47, "the_cell's_moment_μB": 3, "moment_on_the_guest_μB": 2.37, "highest_filled_orbital": {"eV": 1.49, "percent_on_the_guest": 69}, "lowest_empty_orbital": {"eV": 2.43, "percent_on_the_guest": 69}}}}, "HSE06": {"moments_and_shares": "Hirshfeld's and Voronoi's, in our DFT code", "nearest_atoms_of_the_replaced_atom_Å": {"Se": [2.54, 2.54, 2.54, 2.54]}, "by_charge": {"+2": {"no_atom_moved_in_this_functional": true, "nearest_atoms_Å": {"Se": [2.43, 2.43, 2.43, 2.44]}, "guest_off_its_site_Å": 0.01, "largest_move_of_a_host_atom_Å": 0.13, "the_cell's_moment_μB": 2, "moment_on_the_guest_μB": 1.53, "highest_filled_orbital": {"eV": 0.33, "percent_on_the_guest": 43}, "lowest_empty_orbital": {"eV": 2.45, "percent_on_the_guest": 48}}, "+1": {"no_atom_moved_in_this_functional": true, "nearest_atoms_Å": {"Se": [2.49, 2.49, 2.5, 2.5]}, "guest_off_its_site_Å": 0.04, "largest_move_of_a_host_atom_Å": 0.14, "the_cell's_moment_μB": 3, "moment_on_the_guest_μB": 2.32, "highest_filled_orbital": {"eV": 1.42, "percent_on_the_guest": 51}, "lowest_empty_orbital": {"eV": 2.76, "percent_on_the_guest": 49}}, "0": {"nearest_atoms_Å": {"Se": [2.52, 2.54, 2.54, 2.67]}, "guest_off_its_site_Å": 0.31, "largest_move_of_a_host_atom_Å": 0.24, "the_cell's_moment_μB": 4, "moment_on_the_guest_μB": 3.01, "highest_filled_orbital": {"eV": 1.93, "percent_on_the_guest": 51}, "lowest_empty_orbital": {"eV": 3.12, "percent_on_the_guest": 52}}}}, "DD-RSH-CAM": {"moments_and_shares": "Hirshfeld's and Voronoi's, in our DFT code", "nearest_atoms_of_the_replaced_atom_Å": {"Se": [2.54, 2.54, 2.54, 2.54]}, "by_charge": {"+3": {"nearest_atoms_Å": {"Se": [2.37, 2.37, 2.37, 2.38]}, "guest_off_its_site_Å": 0.01, "largest_move_of_a_host_atom_Å": 0.23, "the_cell's_moment_μB": 1, "moment_on_the_guest_μB": 0.81, "highest_filled_orbital": {"eV": 0.08, "percent_on_the_guest": 31}, "lowest_empty_orbital": {"eV": 1.9, "percent_on_the_guest": 49}}, "+2": {"nearest_atoms_Å": {"Se": [2.44, 2.44, 2.44, 2.44]}, "guest_off_its_site_Å": 0.0, "largest_move_of_a_host_atom_Å": 0.13, "the_cell's_moment_μB": 2, "moment_on_the_guest_μB": 1.6, "highest_filled_orbital": {"eV": 0.09, "percent_on_the_guest": 36}, "lowest_empty_orbital": {"eV": 3.12, "percent_on_the_guest": 48}}, "+1": {"nearest_atoms_Å": {"Se": [2.51, 2.51, 2.52, 2.52]}, "guest_off_its_site_Å": 0.04, "largest_move_of_a_host_atom_Å": 0.13, "the_cell's_moment_μB": 3, "moment_on_the_guest_μB": 2.42, "highest_filled_orbital": {"eV": 1.29, "percent_on_the_guest": 49}, "lowest_empty_orbital": {"eV": 3.42, "percent_on_the_guest": 50}}, "0": {"nearest_atoms_Å": {"Se": [2.55, 2.55, 2.55, 2.69]}, "guest_off_its_site_Å": 0.3, "largest_move_of_a_host_atom_Å": 0.26, "the_cell's_moment_μB": 4, "moment_on_the_guest_μB": 3.13, "highest_filled_orbital": {"eV": 1.92, "percent_on_the_guest": 51}, "lowest_empty_orbital": {"eV": 3.87, "percent_on_the_guest": 53}}, "-1": {"nearest_atoms_Å": {"Se": [2.53, 2.53, 2.71, 2.71]}, "guest_off_its_site_Å": 0.56, "largest_move_of_a_host_atom_Å": 0.36, "the_cell's_moment_μB": 5, "moment_on_the_guest_μB": 3.64, "highest_filled_orbital": {"eV": 2.27, "percent_on_the_guest": 45}, "lowest_empty_orbital": {"eV": 4.66, "percent_on_the_guest": 11}}}}}, "structure": {"host": {"relaxed_in": "r²SCAN+rVV10", "relaxed_by": "our DFT code", "cell": {"a": 4.081, "c": 5.816}, "sites": [["Mg", "1a", 0, 0, 0], ["Zn", "1c", 0.5, 0.5, 0.5], ["Se", "2g", 0, 0.5, 0.2628]], "starting_structure": "an ordered model of a disordered alloy, made by putting other elements into a structure from the Materials Project or the Crystallography Open Database and relaxing it with the learned potential PET-OMat"}, "defect_in_r²SCAN+rVV10": {"supercell_vectors_Å": [[-4.081, -8.161, -5.816], [4.081, -8.161, 5.816], [-8.161, 4.081, 5.816]], "the_16_nearest_atoms_from_the_guest_by_charge_Å": {"+3": [["Se", -1.88, 0.0, -1.49], ["Se", 1.89, 0.01, -1.47], ["Se", 0.01, -1.91, 1.46], ["Se", -0.02, 1.9, 1.48], ["Mg", -4.1, 0.03, 0.07], ["Mg", 4.13, 0.0, 0.07], ["Mg", -0.01, -4.15, -0.09], ["Mg", 0.01, 4.15, -0.06], ["Zn", 2.21, 1.99, 2.96], ["Zn", -2.2, -2.03, 2.95], ["Zn", 2.01, -2.2, -2.97], ["Zn", 2.24, -2.0, 2.98], ["Zn", 2.04, 2.24, -2.95], ["Zn", -2.22, 2.01, 3.01], ["Zn", -1.99, 2.24, -3.01], ["Zn", -2.01, -2.23, -3.03]], "+2": [["Se", 1.94, 0.0, -1.47], ["Se", -1.94, 0.01, -1.48], ["Se", 0.0, -1.95, 1.45], ["Se", -0.01, 1.95, 1.46], ["Mg", -4.09, 0.02, 0.05], ["Mg", 4.11, -0.01, 0.04], ["Mg", -0.01, -4.13, -0.06], ["Mg", 0.0, 4.13, -0.04], ["Zn", 2.15, 2.0, 2.94], ["Zn", 2.15, -2.0, 2.93], ["Zn", -2.15, -2.02, 2.93], ["Zn", 2.01, -2.14, -2.94], ["Zn", -2.14, 2.01, 2.95], ["Zn", 2.03, 2.16, -2.93], ["Zn", -2.0, -2.14, -2.97], ["Zn", -2.0, 2.16, -2.97]], "+1, not settled": [["Se", 0.05, -1.93, 1.58], ["Se", 1.94, -0.02, -1.57], ["Se", -1.91, -0.02, -1.61], ["Se", 0.05, 1.92, 1.59], ["Mg", -3.98, -0.01, -0.01], ["Mg", 0.04, 4.0, 0.0], ["Mg", 0.02, -4.02, -0.01], ["Mg", 4.03, -0.01, 0.01], ["Zn", -2.07, -2.03, 2.95], ["Zn", -2.06, 2.01, 2.98], ["Zn", -1.99, 2.09, -2.99], ["Zn", 2.04, 2.08, -2.96], ["Zn", -1.98, -2.13, -3.0], ["Zn", 2.05, -2.11, -2.98], ["Zn", 2.15, 2.01, 2.99], ["Zn", 2.14, -2.03, 2.99]], "0": [["Se", 0.29, -1.95, 1.58], ["Se", -1.84, -0.01, -1.73], ["Se", 0.3, 1.95, 1.58], ["Se", 2.2, 0.0, -1.53], ["Mg", -3.71, -0.01, 0.01], ["Zn", -1.79, -2.02, 2.91], ["Zn", -1.78, 2.03, 2.93], ["Mg", 0.28, 3.98, -0.01], ["Mg", 0.27, -3.99, -0.01], ["Zn", -1.76, 2.09, -3.02], ["Zn", -1.75, -2.11, -3.03], ["Zn", 2.32, 2.02, -2.94], ["Zn", 2.31, -2.02, -2.94], ["Mg", 4.26, 0.0, -0.02], ["Zn", 2.35, -2.03, 2.95], ["Zn", 2.36, 2.04, 2.95]], "-1, not settled": [["Se", -1.62, -0.1, -1.91], ["Se", 0.56, -2.01, 1.46], ["Se", 0.73, 1.97, 1.44], ["Zn", -1.57, 0.82, 1.88], ["Se", 2.29, -0.04, -1.51], ["Mg", -3.4, -0.02, -0.06], ["Zn", -1.53, -2.16, 2.83], ["Mg", 0.56, 3.95, -0.14], ["Zn", -1.51, 2.06, -3.13], ["Mg", 0.49, -4.04, -0.13], ["Zn", -1.57, -2.24, -3.18], ["Zn", 2.46, -2.03, -2.95], ["Zn", 2.54, 1.92, -3.0], ["Se", -3.55, -2.13, 1.41], ["Zn", 2.62, -2.08, 2.83], ["Zn", 2.69, 1.99, 2.84]]}}}, "notes": {"on all the methods": ["Charges from +4 to −4 were calculated, in a supercell of 48 atoms whose images lie 10.8 Å apart. There, at one mean-value k-point, away from Γ, VASP relaxed 102 defect structures with PBEsol, and then, with r²SCAN+rVV10, the best at each charge that the defect held. A relaxation stops, often at its first step in the second functional, once it is predicted to gain under 4 meV more in the first or 8 meV in the second (16 after its first step), and that gain is counted. One that runs out of steps may have up to 50 meV left. The size correction (after Kumagai and Oba) uses a static permittivity of 7.8 to 8.1 by axis. Of the structures in PBEsol, 52 began from random distortions, at charges of +4, +3, +2, +1, 0, −1 and −2. Where PBEsol left other forms near the best there, the lowest few were relaxed in r²SCAN+rVV10 too. Last, 13 in PBEsol began from the best structure of a nearby charge. That stage found no clearly lower state that is counted. Afterwards the best structure was relaxed again in r²SCAN+rVV10 with another net moment: 4 μB at 0 and 5 μB at −1. Such starting structures were picked by the spins that a hybrid or a second code had found in a first pass, by close d orbitals, or by the next charge's new spin. That gave a lower state, in the first supercell by 0.36 eV at 0 (from 2 to 4 μB).", "Only the nearest neighbours are listed, so longer bonds may be left out.", "Every value leaves out spin–orbit coupling, which in r²SCAN+rVV10 narrows the host's gap by 0.12 eV (5%). It is strong in the 5d shell of W, so any level or spin that involves that shell is less sure.", "The host was relaxed with its symmetry kept. On a coarser k-mesh that both codes took, VASP's gap with the supercell's PAW files differs from our DFT code's in HSE06 by −0.015 eV (−0.5%), and in DD-RSH-CAM by −0.023 eV (−0.6%).", "DD-RSH-CAM's share of exact exchange comes from the electronic permittivity in r²SCAN, and wasn't made self-consistent. Fitted to the screening in the random-phase approximation on r²SCAN's bands, its inverse range is 1.19 Å⁻¹.", "The search can still miss a lower structure. In 91 settled defects of a random sample, twelve further random starting structures at each charge that they held lowered the least energy at some Fermi level by over 0.1 eV in 11, in r²SCAN's first supercell. The median of those falls was 0.4 eV (17% of the gap), and the largest 1.9 eV. Counting unstable charges too, 27 of 424 states fell by over 0.1 eV. This record's values include no such further random structures.", "To scale any error here, 0.1 eV is 3.4% of this crystal's gap in HSE06. The tests and other runs of ours that the methods' notes cite mostly used earlier builds of the programs."], "on r²SCAN+rVV10": ["Aligned by the mean electrostatic potential, HSE06's valence-band top lies 0.35 eV below r²SCAN+rVV10's, and its conduction-band bottom 0.18 eV above r²SCAN+rVV10's, whose gap is 2.42 eV with the supercell's settings. Unless it is said below, a deep level stays put while those edges move, so its depth changes by that edge's shift.", "With r²SCAN+rVV10, VASP also relaxed the states that are stable or nearly so in a larger supercell, of 96 atoms whose images lie 14.2 Å apart, and corrected them likewise. That changed their energies by −0.05 eV at +4, −0.02 eV at +3, −0.03 eV at +2, +0.04 eV at +1, +0.04 eV at 0, +0.15 eV at −1 and +0.17 eV at −2. The results include those changes, while the structures and the relaxation that follows a capture are the first cell's. Any other charge takes the change of the nearest one that was repeated. Counting from the valence-band top, the first cell alone gave (+3/+2) at 0.04 eV; (+2/+1) at 1.48 eV; (+1/0) at 2.19 eV; (0/−1) at 2.78 eV. A still larger cell might move (0/−1) by up to as much again, either way.", "At a charge of +3, with one unpaired electron and 90% of the atoms' spin on one W, it has 4 Se at 2.40 Å, where Mg had 4 Se at 2.55 Å. At a charge of +2, with two unpaired electrons and 92% of the atoms' spin on one W, it has 4 Se at 2.44 Å, where Mg had 4 Se at 2.55 Å. At a charge of +1, with three unpaired electrons and 93% of the atoms' spin on one W, it has 4 Se at 2.50 Å, where Mg had 4 Se at 2.55 Å. At a charge of 0, with four unpaired electrons and 91% of the atoms' spin on one W, it has 4 Se at 2.52 to 2.67 Å, where Mg had 4 Se at 2.55 Å, and lies 0.3 Å off the site. At a charge of −1, with three unpaired electrons and 93% of the atoms' spin on one W, it has 4 Se at 2.51 to 2.75 Å and 1 Zn at 2.59 Å, where Mg had 4 Se at 2.55 Å, and lies 0.5 Å off the site, and one Zn atom has moved 1.5 Å towards the defect's site.", "These energies put the crystal 29 meV per atom above its competing phases of other formulas, which is within the functional's error, so it is taken as level with them, which narrows the chemical potentials' range or fixes them.", "At a charge of +1 the defect can capture a hole from the valence-band top, which frees 1.55 eV. The atoms then move, by 3.6 amu^½ Å in mass-weighted distance, and give 0.46 eV to phonons, so the emission peaks at 1.09 eV. Of that relaxation, 0.15 eV is the correction for the cell's size, mostly for the ions' polarisation beyond it. The motion and its forces are only those within the cell. By the forces that set off that motion, the phonons' mean energy is 23 meV, and so the Huang–Rhys factor is 20. That makes the band 0.24 eV wide at half its height in the cold, and 0.37 eV at 300 K. The two states' parabolas cross 0.65 eV up, which is the classical barrier to capture without light. Any error in HSE06's gap passes into these energies. Stiff modes rule the phonons' mean energy, so the Huang–Rhys factor is a lower bound. This isn't the light of a transition within W's own d or f shells, which wasn't calculated. In our tests of an earlier version of this method in GaN, emission peaks were 0.15 to 0.9 eV too low, or 4 to 26% of its gap.", "Where W has a partly filled d or f shell, its levels are less sure, since r²SCAN misplaces such a shell. The spin isn't settled, since in the first supercell, with one unpaired electron the charge of +1 lies only about 0.11 eV higher than with three; and with five unpaired electrons the charge of −1 lies only about 0.11 eV higher than with three. That near the valence-band top, and at so high a charge, (+3/+2) may not lie in the gap at all, given the error of the correction for the cell's size.", "With the Fermi level at the valence-band top, the formation energy is 18.39 eV at a charge of −4. By these runs that charge is never stable, and in a larger cell the defect may not keep it.", "At a charge of +4, −2 and −3, where it isn't stable, the last carriers may be the band's own, which only so small a cell holds near the defect. The size correction reaches 3.4 eV in the first supercell, so the energy at a charge of +4, +3 and −3 is less sure. The level (+3/+2) lies inside r²SCAN's own valence band, and would leave the gap if it moved with that edge to HSE06's. The level (0/−1) lies inside r²SCAN's own conduction band, and would leave the gap if it moved with that edge to HSE06's. The level (0/−1) lies so near the conduction-band bottom that the charge −1 may not be stable. HSE06 often makes so wide a gap too narrow, by a few tenths of an eV or, in the widest, by over 2 eV, so levels may lie further from one edge or both than is given, and one just inside the true gap may be missed. The edges' error also passes into the formation energies of charged states, and of those with a shallow or localised carrier.", "The chemical potentials rest on energies at 0 K in r²SCAN+rVV10, by our DFT code, of the elements, the host and any competing phases, each relaxed within its symmetry and searched for lower magnetic states in small cells. Those phases were picked from lists of known and predicted crystals by earlier calculations and learned potentials' estimates, so one may have been missed. Unmeasured cells that seem to be only the host with a little of the guest weren't counted."], "on HSE06": ["Our DFT code then relaxed the perfect cell and 14 of the defect's structures in HSE06, on the same lattice but without dispersion forces. The perfect cell's atoms moved by up to 0.01 Å, which gained 0.00 eV, and the defect's structures were given the same moves beforehand. The valence-band top and the gap of 2.94 eV are HSE06's by our DFT code for the crystal's own cell, whose atoms were relaxed likewise, but on a k-mesh and with its symmetry kept. That hardly changed the gap.", "At each structure's end our DFT code searched for a lower electronic state, with the net spin free. The atoms were held in that search, so it can miss a state that is lower only once they have moved. For the states that count it found none more than 0.03 eV lower.", "With r²SCAN+rVV10, VASP also relaxed the states that are stable or nearly so in a larger supercell, of 96 atoms whose images lie 14.2 Å apart, and corrected them likewise. That changed their energies by −0.05 eV at +4, −0.02 eV at +3, −0.03 eV at +2, +0.04 eV at +1, +0.04 eV at 0, +0.15 eV at −1 and +0.17 eV at −2. HSE06 wasn't run in that cell, and its energies at those charges are given the same changes. A still larger cell might move a level by up to as much again, either way. Any other charge takes the change of the nearest one that was repeated.", "As the Fermi level rises through the gap, the defect's charge goes from +2 to +1, then 0. (+2/+1) lies 1.44 eV above the valence-band top and 1.50 eV below the conduction-band bottom. (+1/0) lies 2.16 eV above the valence-band top and 0.78 eV below the conduction-band bottom. No negative state was found to be stable in the gap (though the crossing (0/−1) lies only 0.08 eV inside the conduction band).", "Counting from the valence-band top, the study from r²SCAN+rVV10's energies, in the same gap, has (+3/+2) at 0.03 eV; (+2/+1) at 1.55 eV; (+1/0) at 2.19 eV; (0/−1) at 2.89 eV.", "At a charge of +2, with two unpaired electrons and 77% of the atoms' spin on one W, it has 4 Se at 2.43 Å, where Mg had 4 Se at 2.55 Å. At a charge of +1, with three unpaired electrons and 77% of the atoms' spin on one W, it has 4 Se at 2.49 Å, where Mg had 4 Se at 2.55 Å. At a charge of 0, with four unpaired electrons and 75% of the atoms' spin on one W, it has 4 Se at 2.52 to 2.67 Å, where Mg had 4 Se at 2.55 Å, and lies 0.3 Å off the site.", "The defect's own relaxation in HSE06 gained 0.03 eV at +4, 0.02 eV at +3, 0.00 eV at +2, 0.00 eV at +1, 0.01 eV at 0, 0.01 eV at −1, 0.02 eV at −2, 0.02 eV at −3 and 0.02 eV at −4.", "At a charge of +2 the defect can capture an electron from the conduction-band bottom, which frees 1.50 eV. The atoms then move, by 3.6 amu^½ Å in mass-weighted distance, and give 0.42 eV to phonons, so the emission peaks at 1.08 eV. Of that relaxation, 0.11 eV is the correction for the cell's size, mostly for the ions' polarisation beyond it. The motion and its forces are only those within the cell. By the forces that set off that motion, the phonons' mean energy is 23 meV, and so the Huang–Rhys factor is 18. That makes the band 0.23 eV wide at half its height in the cold, and 0.36 eV at 300 K. The two states' parabolas cross 0.68 eV up, which is the classical barrier to capture without light. Any error in HSE06's gap passes into these energies. Stiff modes rule the phonons' mean energy, so the Huang–Rhys factor is a lower bound. This isn't the light of a transition within W's own d or f shells, which wasn't calculated. This hybrid's light, as it's calculated here, wasn't checked against measurement.", "Where W has a partly filled d or f shell, its levels are less sure, since its starting structures and spins come from semilocal functionals, and a hybrid too can misplace such a shell.", "HSE06 often makes so wide a gap too narrow, by a few tenths of an eV or, in the widest, by over 2 eV, so levels may lie further from one edge or both than is given, and one just inside the true gap may be missed."], "on DD-RSH-CAM": ["Our DFT code then relaxed the perfect cell and 14 of the defect's structures in DD-RSH-CAM, on the same lattice but without dispersion forces. The perfect cell's atoms moved by up to 0.02 Å, which gained 0.04 eV, and the defect's structures were given the same moves beforehand. The valence-band top and the gap of 3.75 eV are DD-RSH-CAM's by our DFT code for the crystal's own cell, whose atoms were relaxed likewise, but on a k-mesh and with its symmetry kept. That widened the gap by 0.01 eV. DD-RSH-CAM's share of exact exchange falls from 100% at short range to 19% at long range, which is the inverse of the crystal's electronic permittivity, and is half way between at 0.4 Å.", "At each structure's end our DFT code searched for a lower electronic state, with the net spin free. The atoms were held in that search, so it can miss a state that is lower only once they have moved. For the states that count it found none more than 0.03 eV lower.", "With r²SCAN+rVV10, VASP also relaxed the states that are stable or nearly so in a larger supercell, of 96 atoms whose images lie 14.2 Å apart, and corrected them likewise. That changed their energies by −0.05 eV at +4, −0.02 eV at +3, −0.03 eV at +2, +0.04 eV at +1, +0.04 eV at 0, +0.15 eV at −1 and +0.17 eV at −2. DD-RSH-CAM wasn't run in that cell, and its energies at those charges are given the same changes. A still larger cell might move a level by up to as much again, either way. Any other charge takes the change of the nearest one that was repeated.", "As the Fermi level rises through the gap, the defect's charge goes from +3 to +2, then +1, then 0, then −1. (+3/+2) lies 0.03 eV above the valence-band top and 3.72 eV below the conduction-band bottom. (+2/+1) lies 1.73 eV above the valence-band top and 2.02 eV below the conduction-band bottom. (+1/0) lies 2.51 eV above the valence-band top and 1.24 eV below the conduction-band bottom. (0/−1) lies 3.46 eV above the valence-band top and 0.29 eV below the conduction-band bottom.", "Counting from the valence-band top, the study from r²SCAN+rVV10's energies, in HSE06's gap of 2.9 eV, has (+3/+2) at 0.03 eV; (+2/+1) at 1.55 eV; (+1/0) at 2.19 eV; (0/−1) at 2.89 eV. That puts (+3/+2) 2.92 eV, (+2/+1) 1.39 eV, (+1/0) 0.75 eV and (0/−1) 0.06 eV below HSE06's conduction-band bottom.", "At a charge of +3, with one unpaired electron and 81% of the atoms' spin on one W, it has 4 Se at 2.37 Å, where Mg had 4 Se at 2.54 Å. At a charge of +2, with two unpaired electrons and 80% of the atoms' spin on one W, it has 4 Se at 2.44 Å, where Mg had 4 Se at 2.54 Å. At a charge of +1, with three unpaired electrons and 81% of the atoms' spin on one W, it has 4 Se at 2.51 Å, where Mg had 4 Se at 2.54 Å. At a charge of 0, with four unpaired electrons and 78% of the atoms' spin on one W, it has 4 Se at 2.55 to 2.69 Å, where Mg had 4 Se at 2.54 Å, and lies 0.3 Å off the site. At a charge of −1, with five unpaired electrons and 73% of the atoms' spin on one W, it has 4 Se at 2.53 to 2.71 Å, where Mg had 4 Se at 2.54 Å, and lies 0.6 Å off the site.", "The defect's own relaxation in DD-RSH-CAM gained 0.03 eV at +4, 0.02 eV at +3, 0.00 eV at +2, 0.01 eV at +1, 0.01 eV at 0, 0.01 eV at −1, 0.02 eV at −2, 0.04 eV at −3 and 0.04 eV at −4.", "At a charge of +2 the defect can capture an electron from the conduction-band bottom, which frees 2.02 eV. The atoms then move, by 3.7 amu^½ Å in mass-weighted distance, and give 0.47 eV to phonons, so the emission peaks at 1.56 eV. Of that relaxation, 0.11 eV is the correction for the cell's size, mostly for the ions' polarisation beyond it. The motion and its forces are only those within the cell. By the forces that set off that motion, the phonons' mean energy is 24 meV, and so the Huang–Rhys factor is 20. That makes the band 0.25 eV wide at half its height in the cold, and 0.38 eV at 300 K. The two states' parabolas cross 1.3 eV up, which is the classical barrier to capture without light. Any error in DD-RSH-CAM's gap passes into these energies. Stiff modes rule the phonons' mean energy, so the Huang–Rhys factor is a lower bound. This isn't the light of a transition within W's own d or f shells, which wasn't calculated. This hybrid's light, as it's calculated here, wasn't checked against measurement.", "Where W has a partly filled d or f shell, its levels are less sure, since its starting structures and spins come from semilocal functionals, and a hybrid too can misplace such a shell. That near the valence-band top, and at so high a charge, (+3/+2) may not lie in the gap at all, given the error of the correction for the cell's size."]}, "run_times": ["HSE06 single point, with a search for lower states, in our DFT code, 2 runs (48 atoms): 198 to 360 s each on 8 vCPUs (AMD EPYC, Intel Xeon).", "HSE06 relaxation, with a search for lower states, in our DFT code, 15 runs (48 atoms): 113 to 1,462 s each on 8 vCPUs (AMD EPYC, Intel Xeon).", "HSE06 band edges of the host in our DFT code, 2 runs (4 atoms): 7 to 9 s each on 16 vCPUs (AMD EPYC).", "HSE06 relaxation of the host's own cell in our DFT code (4 atoms): 27 s on 8 vCPUs (Intel Xeon).", "DD-RSH-CAM single point, with a search for lower states, in our DFT code, 2 runs (48 atoms): 247 to 1,102 s each on 8 vCPUs (AMD EPYC).", "DD-RSH-CAM relaxation, with a search for lower states, in our DFT code, 15 runs (48 atoms): 201 to 3,896 s each on 8 vCPUs (AMD EPYC, Intel Xeon).", "DD-RSH-CAM band edges of the host in our DFT code, 2 runs (4 atoms): 10 to 18 s each on 16 vCPUs (AMD EPYC).", "DD-RSH-CAM relaxation of the host's own cell in our DFT code (4 atoms): 16 s on 8 vCPUs (Intel Xeon).", "HSE06 single point of a reference in our DFT code, 2 runs (1 to 2 atoms): 14 to 37 s each on 8 vCPUs (AMD EPYC, Intel Xeon).", "r²SCAN+rVV10 single point, with a search for lower states, in our DFT code, 6 runs (48 atoms): 41 to 247 s each on 8 vCPUs (AMD EPYC, Intel Xeon).", "r²SCAN+rVV10 single point of a reference in our DFT code, 2 runs (1 to 2 atoms): 3 to 5 s each on 8 vCPUs (AMD EPYC, Intel Xeon)."]}